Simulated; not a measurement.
{"formula": "MgVRhIr", "space_group": "P4mm", "property": "surface energy and work function", "of": {"face": "(0 0 1)", "terminations": ["half a plane of Mg, with Rh at 1.79 Å beneath it as cut", "half a plane of Mg, with Ir at 1.83 Å beneath it as cut"]}, "method": {"name": "r²SCAN on a slab", "program": "dft", "known_error": "In our r²SCAN tests on four faces of Fe and Ni, work functions were 0.25 to 1.0 eV too low, and Fe's mean surface energy matched measurement; other magnets' are untested."}, "notes": ["The slab was started in the crystal's magnetic order, and no other was tried at the face.", "The surface stress is rough: in our test on one face of a metal, it went from 0.8 to 1.9 N/m with the mesh and the thickness.", "The moments are sizes, for each element's outermost atoms, however deep those lie. Each is within a sphere whose radius is about 0.4 of its atom's shortest bond, so a change in that bond at the face changes the value by that alone.", "The cut leaves half of one plane on each side, and a face that ends in a whole plane can have very different values.", "The cut breaks 23.5 Mg–Ir (2.76 Å), 23.5 Mg–Rh (2.73 Å) and 11.8 Mg–Mg (2.92 Å) bonds per nm², for the two new faces together.", "The slab's two sides differ, so its energy and stress are their means, and any pair of numbers is in the order of the terminations.", "The slab is bare and stoichiometric. A learned potential (PET-OMat) chose its cut and starting positions, from which r²SCAN relaxed it, with its middle held. A reconstruction may have been missed, and no other thickness was tried.", "The values leave out spin–orbit coupling.", "The remaining notes are on the crystal's structure and ground state.", "r²SCAN can give a metal moments that are too large, or that the real one lacks, and can choose the wrong order."], "caution": "Some of these results are doubtful; see the notes after them.", "values": {"mean_surface_energy_J_per_m2": 1.89, "work_function_eV": [3.23, 3.29], "mean_tensile_surface_stress_averaged_over_directions_N_per_m": 0.6, "outer_atoms_move_out_from_slab_middle_A": [{"Mg": -0.2}, {"Mg": -0.18}], "moment_within_spheres_of_topmost_atoms_μB": [{"V": 0.67}, {"V": 0.65}], "their_moment_within_spheres_in_the_crystal_μB": [{"V": 0.78}, {"V": 0.78}]}, "structure": {"cell": {"a": 2.915, "c": 6.735}, "sites": [["Mg", "1a", 0, 0, 0], ["V", "1a", 0, 0, 0.4986], ["Rh", "1b", 0.5, 0.5, 0.2663], ["Ir", "1b", 0.5, 0.5, 0.7283]], "relaxed_in": "r²SCAN", "starting_structure": "a calculated one from the Alexandria database", "slab": {"atoms": 16, "thickness_A": 13.5, "surface_cell": {"a": 2.92, "b": 5.83, "gamma": 90.0}}}, "ground_state": {"method": "r²SCAN", "program": "dft", "energy_above_hull_meV_per_atom": 35, "magnetic_order": "ferromagnetic", "kind_of_order_is_decided_in_this_method": false}, "notes_on_the_results": {"notes": ["Those differ slightly, which adds to the error of any difference between the runs, and can by itself fail a check.", "Another cut of this face gives 1.92 J/m², as the mean of its two sides.", "The remaining notes are on the crystal's structure and ground state.", "The magnetic order is undecided, since the lowest states are too close to rank with confidence."]}, "run_times": {"this_property": ["The learned potential PET-OMat, first guess at the structure, which DFT may not use (4 atoms): 10 s on 4 vCPUs (Intel Xeon).", "The learned potential PET-OMat, screening and relaxations of candidate slabs, 3 runs (at most 96 atoms): from 31 s (1 face) to 2.8 min (14 faces) on 16 vCPUs, summing to 4.0 min.", "r²SCAN relaxation in a fixed cell, 6 runs (spin-polarised, cell with vacuum): from 22 s (8 atoms, 169 k-points, 4 steps) to 4.4 min (32 atoms, 39 k-points, 6 steps) on 16 vCPUs, summing to 9.1 min.", "r²SCAN single point, 4 runs (spin-polarised): from 47 s (4 atoms, 3,610 k-points) to 2.3 min (4 atoms, 3,800 k-points) on 4 vCPUs (Intel Xeon), summing to 5.1 min.", "r²SCAN single point, 8 runs (spin-polarised): from 24 s (8 atoms, 1,900 k-points) to 2.8 min (32 atoms, 76 k-points, cell with vacuum) on 16 vCPUs (AMD EPYC), summing to 9.4 min.", "r²SCAN relaxation in a fixed cell, 2 runs (16 atoms, 78 k-points, spin-polarised, cell with vacuum, 4 steps): 5.4 to 6.0 min each on 16 vCPUs (AMD EPYC).", "Together these used 9.4 vCPU-hours.", "These runs were for 6 cuts of its faces together."]}}